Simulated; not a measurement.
{"series": "A radical breaks one of a surface atom's bonds (the surface: α-cristobalite SiO₂(101) with 4.9 F per nm²; the site: 1; the bond: to *O (a back bond); the atom's end groups: F; the atom's bonds to the solid: 3; the atom that the radical attacks: the reacting one)", "what_changes": "the etchant", "about": "These values are gathered from the members' own records, and the series may have further members that aren't given here. A pair of members is compared in the methods that have both. The methods disagree on it if two put it in opposite orders, each by more than any stated margin, and it's otherwise too close to tell if one is within that margin. Signs are counted likewise. A percentage is null where the mean size is within the margin. Agreement between methods doesn't show that they're right.", "quantities": [{"quantity": "the barrier from the lowest earlier minimum on the surface to the saddle, in eV", "methods_and_checks": ["Plane-wave PAW DFT on slabs in VASP 6.6.1, with no zero-point terms. A learned potential proposed the structures, r²SCAN+rVV10 converged them, and any other method is a single point on those. For five abstractions of H from silanes and germane by H or Br atoms in the gas, whose measured activation energies are 0.03 to 0.22 eV, r²SCAN+rVV10 and HSE06-D3(BJ) gave no barrier, and CCSD(T) on r²SCAN+rVV10's paths was 67% too low, so all missed our mark. The highest step of one atom's removal didn't predict the measured activation energies of eight whole etches of Si and SiO₂, and missed our mark. Three of those, all by halogens or their atoms, had a stage for which no path to a stable product was found, and the other five were off by 0.8 eV on average (about 80%). These checks, and any counts of repeated searches, are from calculations in our DFT code, another code. The quickest 26 of 28 steps that were searched afresh in both codes had the same sort of outcome, though in one a search found only a part of the path. Their r²SCAN+rVV10 barriers and other energies differed by a mean 0.018 eV (under 2%), and by at most 0.05 eV but for two reaction energies (0.13 and 0.28 eV), whose searches probably found different products. The other 2 weren't compared. RPBE has no dispersion term, so can put a state that dispersion binds, as it does a large adsorbed molecule, far too high. The methods' agreement is therefore also counted without it. A value “on a cluster” is a hybrid's on the slab, corrected to the named method on a cluster that is cut from it, and so isn't independent of that hybrid's."], "members": [{"member": "CF₃", "note": "Its own record lists a doubt.", "r²SCAN+rVV10": 2.57, "HSE06-D3(BJ)": 2.74, "rev-vdW-DF2": 2.3, "RPBE": 2.44, "ωB97M-V on a cluster": 2.7}, {"member": "Cl", "note": "Its own record lists a doubt.", "r²SCAN+rVV10": 1.38, "CCSD(T) on a cluster": 1.96, "HSE06-D3(BJ)": 1.57, "rev-vdW-DF2": 1.19, "RPBE": 1.14, "ωB97M-V on a cluster": 1.71}, {"member": "H", "note": "Its own record lists a doubt. Its saddle is very loose, or another motion's.", "r²SCAN+rVV10": 1.86, "CCSD(T) on a cluster": 2.05, "HSE06-D3(BJ)": 1.93, "rev-vdW-DF2": 1.7, "RPBE": 1.56, "ωB97M-V on a cluster": 1.91}], "agreement": {"margin": 0.03, "all methods but RPBE and ωB97M-V on a cluster and CCSD(T) on a cluster": {"on_each_member's_sign": {"agree": 3, "disagree": 0}, "on_each_pair's_order": {"agree": 3, "disagree": 0}}, "all methods": {"on_each_member's_sign": {"agree": 3, "disagree": 0}, "on_each_pair's_order": {"agree": 3, "disagree": 0}}, "HSE06-D3(BJ) against r²SCAN+rVV10": {"on_each_member's_sign": {"agree": 3, "disagree": 0}, "on_each_pair's_order": {"agree": 3, "disagree": 0}, "mean_difference": 0.143, "mean_absolute_difference_as_percent_of_the_mean_size": 7.4, "mean_absolute_difference_in_changes_between_members_as_percent_of_their_mean_size": 10.1}, "rev-vdW-DF2 against r²SCAN+rVV10": {"on_each_member's_sign": {"agree": 3, "disagree": 0}, "on_each_pair's_order": {"agree": 3, "disagree": 0}, "mean_difference": -0.207, "mean_absolute_difference_as_percent_of_the_mean_size": 10.7, "mean_absolute_difference_in_changes_between_members_as_percent_of_their_mean_size": 9.2}, "RPBE against r²SCAN+rVV10": {"on_each_member's_sign": {"agree": 3, "disagree": 0}, "on_each_pair's_order": {"agree": 3, "disagree": 0}, "mean_difference": -0.223, "mean_absolute_difference_as_percent_of_the_mean_size": 11.5, "mean_absolute_difference_in_changes_between_members_as_percent_of_their_mean_size": 14.3}, "ωB97M-V on a cluster against r²SCAN+rVV10": {"on_each_member's_sign": {"agree": 3, "disagree": 0}, "on_each_pair's_order": {"agree": 3, "disagree": 0}, "mean_difference": 0.17, "mean_absolute_difference_as_percent_of_the_mean_size": 8.8, "mean_absolute_difference_in_changes_between_members_as_percent_of_their_mean_size": 23.5}, "CCSD(T) on a cluster against r²SCAN+rVV10": {"on_each_member's_sign": {"agree": 2, "disagree": 0}, "on_each_pair's_order": {"agree": 1, "disagree": 0}, "mean_difference": 0.385, "mean_absolute_difference_as_percent_of_the_mean_size": 23.8, "mean_absolute_difference_in_changes_between_members_as_percent_of_their_mean_size": 81.3}}}, {"quantity": "the largest rise on the whole way from the reactants to the products, any desorption included, in eV", "methods_and_checks": ["Plane-wave PAW DFT on slabs in VASP 6.6.1, with no zero-point terms. A learned potential proposed the structures, r²SCAN+rVV10 converged them, and any other method is a single point on those. For five abstractions of H from silanes and germane by H or Br atoms in the gas, whose measured activation energies are 0.03 to 0.22 eV, r²SCAN+rVV10 and HSE06-D3(BJ) gave no barrier, and CCSD(T) on r²SCAN+rVV10's paths was 67% too low, so all missed our mark. The highest step of one atom's removal didn't predict the measured activation energies of eight whole etches of Si and SiO₂, and missed our mark. Three of those, all by halogens or their atoms, had a stage for which no path to a stable product was found, and the other five were off by 0.8 eV on average (about 80%). These checks, and any counts of repeated searches, are from calculations in our DFT code, another code. The quickest 26 of 28 steps that were searched afresh in both codes had the same sort of outcome, though in one a search found only a part of the path. Their r²SCAN+rVV10 barriers and other energies differed by a mean 0.018 eV (under 2%), and by at most 0.05 eV but for two reaction energies (0.13 and 0.28 eV), whose searches probably found different products. The other 2 weren't compared. RPBE has no dispersion term, so can put a state that dispersion binds, as it does a large adsorbed molecule, far too high. The methods' agreement is therefore also counted without it. A value “on a cluster” is a hybrid's on the slab, corrected to the named method on a cluster that is cut from it, and so isn't independent of that hybrid's."], "members": [{"member": "CF₃", "note": "Its own record lists a doubt.", "r²SCAN+rVV10": 2.57, "HSE06-D3(BJ)": 2.74, "rev-vdW-DF2": 2.3, "RPBE": 2.62, "ωB97M-V on a cluster": 2.7}, {"member": "Cl", "note": "Its own record lists a doubt.", "r²SCAN+rVV10": 1.38, "CCSD(T) on a cluster": 1.96, "HSE06-D3(BJ)": 1.57, "rev-vdW-DF2": 1.19, "RPBE": 1.28, "ωB97M-V on a cluster": 1.71}, {"member": "H", "note": "Its own record lists a doubt. Its saddle is very loose, or another motion's.", "r²SCAN+rVV10": 1.86, "CCSD(T) on a cluster": 2.05, "HSE06-D3(BJ)": 1.93, "rev-vdW-DF2": 1.7, "RPBE": 1.64, "ωB97M-V on a cluster": 1.91}], "agreement": {"margin": 0.03, "all methods but RPBE and ωB97M-V on a cluster and CCSD(T) on a cluster": {"on_each_member's_sign": {"agree": 3, "disagree": 0}, "on_each_pair's_order": {"agree": 3, "disagree": 0}}, "all methods": {"on_each_member's_sign": {"agree": 3, "disagree": 0}, "on_each_pair's_order": {"agree": 3, "disagree": 0}}, "HSE06-D3(BJ) against r²SCAN+rVV10": {"on_each_member's_sign": {"agree": 3, "disagree": 0}, "on_each_pair's_order": {"agree": 3, "disagree": 0}, "mean_difference": 0.143, "mean_absolute_difference_as_percent_of_the_mean_size": 7.4, "mean_absolute_difference_in_changes_between_members_as_percent_of_their_mean_size": 10.1}, "rev-vdW-DF2 against r²SCAN+rVV10": {"on_each_member's_sign": {"agree": 3, "disagree": 0}, "on_each_pair's_order": {"agree": 3, "disagree": 0}, "mean_difference": -0.207, "mean_absolute_difference_as_percent_of_the_mean_size": 10.7, "mean_absolute_difference_in_changes_between_members_as_percent_of_their_mean_size": 9.2}, "RPBE against r²SCAN+rVV10": {"on_each_member's_sign": {"agree": 3, "disagree": 0}, "on_each_pair's_order": {"agree": 3, "disagree": 0}, "mean_difference": -0.09, "mean_absolute_difference_as_percent_of_the_mean_size": 6.4, "mean_absolute_difference_in_changes_between_members_as_percent_of_their_mean_size": 22.7}, "ωB97M-V on a cluster against r²SCAN+rVV10": {"on_each_member's_sign": {"agree": 3, "disagree": 0}, "on_each_pair's_order": {"agree": 3, "disagree": 0}, "mean_difference": 0.17, "mean_absolute_difference_as_percent_of_the_mean_size": 8.8, "mean_absolute_difference_in_changes_between_members_as_percent_of_their_mean_size": 23.5}, "CCSD(T) on a cluster against r²SCAN+rVV10": {"on_each_member's_sign": {"agree": 2, "disagree": 0}, "on_each_pair's_order": {"agree": 1, "disagree": 0}, "mean_difference": 0.385, "mean_absolute_difference_as_percent_of_the_mean_size": 23.8, "mean_absolute_difference_in_changes_between_members_as_percent_of_their_mean_size": 81.3}}}, {"quantity": "the saddle's energy from the gas, in eV", "methods_and_checks": ["Plane-wave PAW DFT on slabs in VASP 6.6.1, with no zero-point terms. A learned potential proposed the structures, r²SCAN+rVV10 converged them, and any other method is a single point on those. For five abstractions of H from silanes and germane by H or Br atoms in the gas, whose measured activation energies are 0.03 to 0.22 eV, r²SCAN+rVV10 and HSE06-D3(BJ) gave no barrier, and CCSD(T) on r²SCAN+rVV10's paths was 67% too low, so all missed our mark. The highest step of one atom's removal didn't predict the measured activation energies of eight whole etches of Si and SiO₂, and missed our mark. Three of those, all by halogens or their atoms, had a stage for which no path to a stable product was found, and the other five were off by 0.8 eV on average (about 80%). These checks, and any counts of repeated searches, are from calculations in our DFT code, another code. The quickest 26 of 28 steps that were searched afresh in both codes had the same sort of outcome, though in one a search found only a part of the path. Their r²SCAN+rVV10 barriers and other energies differed by a mean 0.018 eV (under 2%), and by at most 0.05 eV but for two reaction energies (0.13 and 0.28 eV), whose searches probably found different products. The other 2 weren't compared. RPBE has no dispersion term, so can put a state that dispersion binds, as it does a large adsorbed molecule, far too high. The methods' agreement is therefore also counted without it. A value “on a cluster” is a hybrid's on the slab, corrected to the named method on a cluster that is cut from it, and so isn't independent of that hybrid's."], "members": [{"member": "CF₃", "note": "Its own record lists a doubt.", "r²SCAN+rVV10": 2.36, "HSE06-D3(BJ)": 2.61, "rev-vdW-DF2": 2.15, "RPBE": 2.62, "ωB97M-V on a cluster": 2.55}, {"member": "Cl", "note": "Its own record lists a doubt.", "r²SCAN+rVV10": 1.17, "CCSD(T) on a cluster": 1.9, "HSE06-D3(BJ)": 1.43, "rev-vdW-DF2": 0.98, "RPBE": 1.28, "ωB97M-V on a cluster": 1.59}, {"member": "H", "note": "Its own record lists a doubt. Its saddle is very loose, or another motion's.", "r²SCAN+rVV10": 1.78, "CCSD(T) on a cluster": 2.03, "HSE06-D3(BJ)": 1.89, "rev-vdW-DF2": 1.63, "RPBE": 1.64, "ωB97M-V on a cluster": 1.91}], "agreement": {"margin": 0.03, "all methods but RPBE and ωB97M-V on a cluster and CCSD(T) on a cluster": {"on_each_member's_sign": {"agree": 3, "disagree": 0}, "on_each_pair's_order": {"agree": 3, "disagree": 0}}, "all methods": {"on_each_member's_sign": {"agree": 3, "disagree": 0}, "on_each_pair's_order": {"agree": 3, "disagree": 0}}, "HSE06-D3(BJ) against r²SCAN+rVV10": {"on_each_member's_sign": {"agree": 3, "disagree": 0}, "on_each_pair's_order": {"agree": 3, "disagree": 0}, "mean_difference": 0.207, "mean_absolute_difference_as_percent_of_the_mean_size": 11.7, "mean_absolute_difference_in_changes_between_members_as_percent_of_their_mean_size": 12.6}, "rev-vdW-DF2 against r²SCAN+rVV10": {"on_each_member's_sign": {"agree": 3, "disagree": 0}, "on_each_pair's_order": {"agree": 3, "disagree": 0}, "mean_difference": -0.183, "mean_absolute_difference_as_percent_of_the_mean_size": 10.4, "mean_absolute_difference_in_changes_between_members_as_percent_of_their_mean_size": 5.0}, "RPBE against r²SCAN+rVV10": {"on_each_member's_sign": {"agree": 3, "disagree": 0}, "on_each_pair's_order": {"agree": 3, "disagree": 0}, "mean_difference": 0.0767, "mean_absolute_difference_as_percent_of_the_mean_size": 9.6, "mean_absolute_difference_in_changes_between_members_as_percent_of_their_mean_size": 33.6}, "ωB97M-V on a cluster against r²SCAN+rVV10": {"on_each_member's_sign": {"agree": 3, "disagree": 0}, "on_each_pair's_order": {"agree": 3, "disagree": 0}, "mean_difference": 0.247, "mean_absolute_difference_as_percent_of_the_mean_size": 13.9, "mean_absolute_difference_in_changes_between_members_as_percent_of_their_mean_size": 24.4}, "CCSD(T) on a cluster against r²SCAN+rVV10": {"on_each_member's_sign": {"agree": 2, "disagree": 0}, "on_each_pair's_order": {"agree": 1, "disagree": 0}, "mean_difference": 0.49, "mean_absolute_difference_as_percent_of_the_mean_size": 33.2, "mean_absolute_difference_in_changes_between_members_as_percent_of_their_mean_size": 78.7}}}, {"quantity": "the adsorption energy, in eV", "methods_and_checks": ["Plane-wave PAW DFT on slabs in VASP 6.6.1, with no zero-point terms. A learned potential proposed the structures, r²SCAN+rVV10 converged them, and any other method is a single point on those. For five abstractions of H from silanes and germane by H or Br atoms in the gas, whose measured activation energies are 0.03 to 0.22 eV, r²SCAN+rVV10 and HSE06-D3(BJ) gave no barrier, and CCSD(T) on r²SCAN+rVV10's paths was 67% too low, so all missed our mark. The highest step of one atom's removal didn't predict the measured activation energies of eight whole etches of Si and SiO₂, and missed our mark. Three of those, all by halogens or their atoms, had a stage for which no path to a stable product was found, and the other five were off by 0.8 eV on average (about 80%). These checks, and any counts of repeated searches, are from calculations in our DFT code, another code. The quickest 26 of 28 steps that were searched afresh in both codes had the same sort of outcome, though in one a search found only a part of the path. Their r²SCAN+rVV10 barriers and other energies differed by a mean 0.018 eV (under 2%), and by at most 0.05 eV but for two reaction energies (0.13 and 0.28 eV), whose searches probably found different products. The other 2 weren't compared. RPBE has no dispersion term, so can put a state that dispersion binds, as it does a large adsorbed molecule, far too high. The methods' agreement is therefore also counted without it. A value “on a cluster” is a hybrid's on the slab, corrected to the named method on a cluster that is cut from it, and so isn't independent of that hybrid's."], "members": [{"member": "CF₃", "note": "Its own record lists a doubt.", "r²SCAN+rVV10": -0.2, "HSE06-D3(BJ)": -0.13, "rev-vdW-DF2": -0.15, "RPBE": 0.17, "ωB97M-V on a cluster": -0.15}, {"member": "Cl", "note": "Its own record lists a doubt.", "r²SCAN+rVV10": -0.22, "CCSD(T) on a cluster": -0.06, "HSE06-D3(BJ)": -0.14, "rev-vdW-DF2": -0.22, "RPBE": 0.14, "ωB97M-V on a cluster": -0.12}, {"member": "H", "note": "Its own record lists a doubt.", "r²SCAN+rVV10": -0.08, "CCSD(T) on a cluster": -0.03, "HSE06-D3(BJ)": -0.04, "rev-vdW-DF2": -0.07, "RPBE": 0.08, "ωB97M-V on a cluster": 0.0}], "agreement": {"margin": 0.03, "all methods but RPBE and ωB97M-V on a cluster and CCSD(T) on a cluster": {"on_each_member's_sign": {"agree": 3, "disagree": 0}, "on_each_pair's_order": {"agree": 2, "disagree": 0, "too_close_to_tell": 1}}, "all methods": {"on_each_member's_sign": {"agree": 0, "disagree": 3}, "on_each_pair's_order": {"agree": 0, "disagree": 2, "too_close_to_tell": 1}}, "HSE06-D3(BJ) against r²SCAN+rVV10": {"on_each_member's_sign": {"agree": 3, "disagree": 0}, "on_each_pair's_order": {"agree": 2, "disagree": 0, "too_close_to_tell": 1}, "mean_difference": 0.0633, "mean_absolute_difference_as_percent_of_the_mean_size": 38.0, "mean_absolute_difference_in_changes_between_members_as_percent_of_their_mean_size": 28.6}, "rev-vdW-DF2 against r²SCAN+rVV10": {"on_each_member's_sign": {"agree": 3, "disagree": 0}, "on_each_pair's_order": {"agree": 2, "disagree": 0, "too_close_to_tell": 1}, "mean_difference": 0.02, "mean_absolute_difference_as_percent_of_the_mean_size": 12.0, "mean_absolute_difference_in_changes_between_members_as_percent_of_their_mean_size": 35.7}, "RPBE against r²SCAN+rVV10": {"on_each_member's_sign": {"agree": 0, "disagree": 3}, "on_each_pair's_order": {"agree": 0, "disagree": 2, "too_close_to_tell": 1}, "mean_difference": 0.297, "mean_absolute_difference_as_percent_of_the_mean_size": 178.0, "mean_absolute_difference_in_changes_between_members_as_percent_of_their_mean_size": 150.0}, "ωB97M-V on a cluster against r²SCAN+rVV10": {"on_each_member's_sign": {"agree": 2, "disagree": 0, "too_close_to_tell": 1}, "on_each_pair's_order": {"agree": 2, "disagree": 0, "too_close_to_tell": 1}, "mean_difference": 0.0767, "mean_absolute_difference_as_percent_of_the_mean_size": 46.0, "mean_absolute_difference_in_changes_between_members_as_percent_of_their_mean_size": 35.7}, "CCSD(T) on a cluster against r²SCAN+rVV10": {"on_each_member's_sign": {"agree": 1, "disagree": 0, "too_close_to_tell": 1}, "on_each_pair's_order": {"agree": 0, "disagree": 0, "too_close_to_tell": 1}, "mean_difference": 0.105, "mean_absolute_difference_as_percent_of_the_mean_size": 70.0, "mean_absolute_difference_in_changes_between_members_as_percent_of_their_mean_size": 78.6}}}, {"quantity": "the reaction energy, in eV", "methods_and_checks": ["Plane-wave PAW DFT on slabs in VASP 6.6.1, with no zero-point terms. A learned potential proposed the structures, r²SCAN+rVV10 converged them, and any other method is a single point on those. For five abstractions of H from silanes and germane by H or Br atoms in the gas, whose measured activation energies are 0.03 to 0.22 eV, r²SCAN+rVV10 and HSE06-D3(BJ) gave no barrier, and CCSD(T) on r²SCAN+rVV10's paths was 67% too low, so all missed our mark. The highest step of one atom's removal didn't predict the measured activation energies of eight whole etches of Si and SiO₂, and missed our mark. Three of those, all by halogens or their atoms, had a stage for which no path to a stable product was found, and the other five were off by 0.8 eV on average (about 80%). These checks, and any counts of repeated searches, are from calculations in our DFT code, another code. The quickest 26 of 28 steps that were searched afresh in both codes had the same sort of outcome, though in one a search found only a part of the path. Their r²SCAN+rVV10 barriers and other energies differed by a mean 0.018 eV (under 2%), and by at most 0.05 eV but for two reaction energies (0.13 and 0.28 eV), whose searches probably found different products. The other 2 weren't compared. RPBE has no dispersion term, so can put a state that dispersion binds, as it does a large adsorbed molecule, far too high. The methods' agreement is therefore also counted without it. A value “on a cluster” is a hybrid's on the slab, corrected to the named method on a cluster that is cut from it, and so isn't independent of that hybrid's."], "members": [{"member": "CF₃", "note": "Its own record lists a doubt.", "r²SCAN+rVV10": 2.21, "HSE06-D3(BJ)": 2.33, "rev-vdW-DF2": 2.12, "RPBE": 2.47, "ωB97M-V on a cluster": 2.23}, {"member": "Cl", "note": "Its own record lists a doubt. It's to the lowest product found. The path's own is +0.94 eV in r²SCAN+rVV10. ", "r²SCAN+rVV10": 0.74, "HSE06-D3(BJ)": 0.9, "rev-vdW-DF2": 0.66, "RPBE": 1.06}, {"member": "H", "note": "Its own record lists a doubt.", "r²SCAN+rVV10": 1.72, "CCSD(T) on a cluster": 2.01, "HSE06-D3(BJ)": 1.88, "rev-vdW-DF2": 1.57, "RPBE": 1.61, "ωB97M-V on a cluster": 1.9}], "agreement": {"margin": 0.03, "all methods but RPBE and ωB97M-V on a cluster and CCSD(T) on a cluster": {"on_each_member's_sign": {"agree": 3, "disagree": 0}, "on_each_pair's_order": {"agree": 3, "disagree": 0}}, "all methods": {"on_each_member's_sign": {"agree": 3, "disagree": 0}, "on_each_pair's_order": {"agree": 3, "disagree": 0}}, "HSE06-D3(BJ) against r²SCAN+rVV10": {"on_each_member's_sign": {"agree": 3, "disagree": 0}, "on_each_pair's_order": {"agree": 3, "disagree": 0}, "mean_difference": 0.147, "mean_absolute_difference_as_percent_of_the_mean_size": 9.4, "mean_absolute_difference_in_changes_between_members_as_percent_of_their_mean_size": 2.7}, "rev-vdW-DF2 against r²SCAN+rVV10": {"on_each_member's_sign": {"agree": 3, "disagree": 0}, "on_each_pair's_order": {"agree": 3, "disagree": 0}, "mean_difference": -0.107, "mean_absolute_difference_as_percent_of_the_mean_size": 6.9, "mean_absolute_difference_in_changes_between_members_as_percent_of_their_mean_size": 4.8}, "RPBE against r²SCAN+rVV10": {"on_each_member's_sign": {"agree": 3, "disagree": 0}, "on_each_pair's_order": {"agree": 3, "disagree": 0}, "mean_difference": 0.157, "mean_absolute_difference_as_percent_of_the_mean_size": 14.8, "mean_absolute_difference_in_changes_between_members_as_percent_of_their_mean_size": 29.3}, "ωB97M-V on a cluster against r²SCAN+rVV10": {"on_each_member's_sign": {"agree": 2, "disagree": 0}, "on_each_pair's_order": {"agree": 1, "disagree": 0}, "mean_difference": 0.1, "mean_absolute_difference_as_percent_of_the_mean_size": 5.1, "mean_absolute_difference_in_changes_between_members_as_percent_of_their_mean_size": 32.7}}}]}